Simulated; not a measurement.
{"formula": "CaCo2P2", "space_group": "I4/mmm", "property": "surface energy and work function", "of": {"face": "(1 0 3)", "termination": "Co, with P at 0.37 Å beneath it as cut"}, "method": {"name": "r²SCAN on a slab", "program": "dft"}, "notes": ["Those differ slightly, which adds to the error of any difference between the runs, and can by itself fail a check.", "The cut breaks 13.9 Ca–P (3.00 Å), 7.0 Co–Co (2.72 Å), 7.0 Co–P (2.22 Å) and 3.5 P–P (2.55 Å) bonds per nm², for the two new faces together.", "The slab is bare and stoichiometric. A learned potential (PET-OMat) chose its cut and starting positions, from which r²SCAN relaxed it.", "The remaining notes are on the crystal's structure and ground state.", "r²SCAN can give a metal moments that are too large, or that the real one lacks, and can choose the wrong order."], "caution": "Some of these results are doubtful; see the notes after them.", "values": {"surface_energy_J_per_m2": null, "work_function_eV": null}, "structure": {"cell": {"a": 3.84, "c": 9.527}, "sites": [["Ca", "2a", 0, 0, 0], ["Co", "4d", 0, 0.5, 0.25], ["P", "4e", 0, 0, 0.366]], "relaxed_in": "r²SCAN", "starting_structure": "a calculated one from the Materials Project", "slab": {"atoms": 25, "thickness_A": 12.2, "surface_cell": {"a": 3.84, "b": 7.72, "gamma": 104.4}}}, "ground_state": {"method": "r²SCAN", "program": "dft", "energy_above_hull_meV_per_atom": 0, "magnetic_order": "ferromagnetic"}, "notes_on_the_results": {"notes": ["The slab, or the cell that it's set against, may not have kept the crystal's state of spins and orbitals. So its figures are unreliable, and none is given as a value."], "on_the_method": {"known_error": "None applies, since it gives no value."}}, "run_times": {"this_property": ["The learned potential PET-OMat, first guess at the structure, which DFT may not use (5 atoms): 8 s on 4 vCPUs (Intel Xeon).", "The learned potential PET-OMat, screening and relaxations of candidate slabs, 3 runs (at most 96 atoms): from 30 s (1 face) to 2.2 min (12 faces) on 16 vCPUs (AMD EPYC), summing to 3.3 min.", "r²SCAN relaxation in a fixed cell, 4 runs (spin-polarised, cell with vacuum, 4 steps): from 14 s to 46 s (both of those: 15 atoms, 100 k-points) on 16 vCPUs, summing to 2.1 min.", "r²SCAN single point, 4 runs (spin-polarised): from 64 s (15 atoms, 225 k-points, cell with vacuum) to 2.7 min (5 atoms, 4,275 k-points) on 4 vCPUs, summing to 6.2 min.", "r²SCAN single point, 4 runs (spin-polarised): from 21 s (10 atoms, 1,400 k-points) to 2.5 min (30 atoms, 100 k-points, cell with vacuum) on 16 vCPUs, summing to 5.4 min.", "r²SCAN relaxation in a fixed cell (25 atoms, 50 k-points, spin-polarised, cell with vacuum, 5 steps): 11 min on 16 vCPUs (Intel Xeon).", "Together these used 6.1 vCPU-hours.", "These runs were for 4 cuts of its faces together."]}}